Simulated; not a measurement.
{"material": "HfNi₂Ga on CdSe(000-1)", "family": "metallic compounds on III–V and II–VI semiconductors", "design": {"semiconductor": "CdSe", "face": "(000-1)", "contact": "HfNi2Ga"}, "name": "HfNi₂Ga on CdSe(000-1)", "semiconductor": "CdSe", "semiconductor_face": "(000-1)", "contact": "HfNi2Ga", "contact_structure": "relaxed from COD 1523077", "contact_space_group": "Fm-3m", "spin": "none, so any magnetic order is left out", "terminating_element": null, "segregated_element": null, "method": "Periodic cells of alternating semiconductor and contact, each with two interfaces and its own orientation of the contact, which takes the strain. The learned potential PET-MAD chose each cell's endings and arrangement. Our DFT code then relaxed all but the semiconductor's middle in r²SCAN (PAW, 480 eV). A barrier joins r²SCAN's Fermi level to the bulk's HSE06 band edges through the electrostatic potential in that middle, with spin–orbit coupling in the valence edge. It is the named face's, and the interface energy is the mean of that face's and the opposite one's. The interface energy is against the bulk semiconductor and the strained contact, whose strain energy is the learned potential's, at the chemical potentials given, which are in the middle of any range that is left free, and against the pure element for any added atoms. That with no reservoir has each cell at the potentials that favour it least, of those that the two crystals allow. A relaxation has settled once its forces are under 0.12 eV/Å and the next step promises under 0.03 eV, or once they are under 0.35 eV/Å and two steps have gained under 0.03 eV.", "check_against_measurements": {"summary": "This method failed its comparison with measurements on such contacts. Against 47 published barriers of cleanly laid contacts on III–V crystals, nearly all pure metals and two on an antimony-covered face, it was 0.30 eV off (root mean square), and 0.19 eV too low on average. The difference between two contacts on one crystal was 0.22 eV off, which is worse than the 0.17 eV of predicting none, though the difference between two semiconductors under one metal did beat that. These compounds, the ordered alloys and interface energies are unchecked. So these values are this method's, and aren't known to be a real contact's.", "properties": {}}, "notes": ["on this polar face the barrier is rough, as the potential's slope in the semiconductor's middle is followed in a straight line to the face", "every interface is clean and at 0 K; the search lets the outer 3 to 4 Å of each crystal mix, which for a reactive metal can take up most or all of the contact, as that may be only 11 Å thick", "the search is short and can miss the lowest arrangement, and the barriers have no image lowering or band bending", "the k-mesh is shifted to leave out the zone's centre, so states at a band's very edge aren't sampled; a negative barrier means that the Fermi level lies in the band, and its size is rough", "VASP supplied the band edges' small steps from the k-mesh to the true extrema, and the spin–orbit shift", "the search could add or remove outer atoms, so the element that meets the contact needn't be the one that usually ends this face", "the comparison with measurements above has no II–VI crystal; in a separate one, electron barriers on ZnS, ZnTe and CdTe were nearly 0.4 eV too low"], "caution": "Some of these results are doubtful; see the notes after them.", "electron_barrier_eV": 0.08, "hole_barrier_eV": 1.33, "hse06_band_gap_eV": 1.41, "interface_energy_J_per_m2": -0.17, "interface_energy_with_no_reservoir_J_per_m2": 1.17, "values_are": "means over the cells", "cells_without_a_result": 0, "barrier_standard_error_eV": 0.14, "barrier_standard_error_is": "from the 0.14 eV by which such a contact's cells usually scatter", "chemical_potentials_against_the_elements_eV": {"Cd": -0.76, "Se": -0.76, "Hf": -0.74, "Ni": -0.37, "Ga": -0.74}, "cells": [{"contact_face": "(111)", "contact_strains_percent": [2.0, 2.0], "area_angstrom2": 49.1, "formula": "Cd20Ga12Hf15Ni24Se25", "electron_barrier_eV": 0.08, "hole_barrier_eV": 1.33, "interface_energy_J_per_m2": -0.17, "rough_electron_barrier_at_the_opposite_face_eV": -0.44, "k_mesh": [4, 4, 1], "largest_force_eV_per_angstrom": 0.065, "relaxation_settled": true, "thickest_mixed_layer_angstrom": 0.0, "contact_atoms": 51, "contact_atoms_over_3.6_angstrom_from_the_semiconductors": 39, "structure_from_the_learned_potential": {"lattice_angstrom": [[6.519, 3.764, 0.0], [-6.519, 3.764, 0.0], [-0.104, 2.495, 41.874]], "species": ["Ni", "Ni", "Ni", "Ga", "Ga", "Ga", "Ni", "Ni", "Ni", "Hf", "Hf", "Hf", "Se", "Se", "Se", "Se", "Cd", "Cd", "Cd", "Se", "Se", "Se", "Cd", "Cd", "Cd", "Se", "Se", "Se", "Cd", "Cd", "Cd", "Se", "Se", "Se", "Cd", "Cd", "Cd", "Se", "Se", "Se", "Cd", "Cd", "Cd", "Se", "Se", "Se", "Cd", "Cd", "Cd", "Se", "Se", "Se", "Cd", "Cd", "Se", "Se", "Se", "Hf", "Hf", "Hf", "Ni", "Ni", "Ni", "Ga", "Ga", "Ga", "Ni", "Ni", "Ni", "Hf", "Hf", "Hf", "Ni", "Ni", "Ni", "Ga", "Ga", "Ga", "Ni", "Ni", "Ni", "Hf", "Hf", "Hf", "Ni", "Ni", "Ni", "Ga", "Ga", "Ga", "Ni", "Ni", "Ni", "Hf", "Hf", "Hf"], "cartesian_positions_angstrom": [[4.33, 2.577, -15.789], [-4.302, 2.578, -15.796], [0.013, 2.529, -15.785], [0.015, 5.071, -15.338], [-2.16, 1.307, -15.281], [2.186, 1.308, -15.281], [2.208, 3.808, -14.515], [0.013, 0.077, -14.513], [-2.18, 3.808, -14.512], [-1.826, 6.132, -13.232], [0.017, 2.942, -13.231], [1.857, 6.134, -13.235], [2.635, 3.55, -12.135], [-2.601, 3.541, -12.134], [0.023, 0.571, -12.134], [0.016, 5.073, -11.642], [2.162, 3.779, -9.327], [0.003, -0.008, -9.329], [-2.155, 3.78, -9.326], [2.176, 1.262, -8.502], [-2.17, 1.262, -8.501], [0.003, 5.024, -8.377], [2.173, 1.255, -5.757], [-2.173, 1.255, -5.757], [0.0, 5.018, -5.757], [-2.173, 3.764, -4.877], [0.0, 0.0, -4.877], [2.173, 3.764, -4.877], [-2.173, 3.764, -2.212], [0.0, 0.0, -2.212], [2.173, 3.764, -2.212], [2.173, 1.255, -1.332], [-2.173, 1.255, -1.332], [0.0, 5.018, -1.332], [2.173, 1.255, 1.332], [-2.173, 1.255, 1.332], [0.0, 5.018, 1.332], [-2.173, 3.764, 2.212], [0.0, 0.0, 2.212], [2.173, 3.764, 2.212], [-2.173, 3.764, 4.877], [0.0, 0.0, 4.877], [2.173, 3.764, 4.877], [2.173, 1.255, 5.757], [-2.173, 1.255, 5.757], [0.0, 5.018, 5.757], [2.046, 1.322, 8.343], [-2.142, 1.18, 8.43], [0.076, 5.009, 8.429], [-2.242, 3.796, 9.16], [0.004, 0.014, 9.478], [2.153, 3.738, 9.491], [0.831, 2.001, 11.238], [-1.463, 3.359, 11.562], [-4.036, 4.799, 13.125], [4.006, 4.896, 13.2], [-0.107, 5.368, 13.211], [-0.172, 2.598, 14.331], [2.074, 6.255, 14.492], [4.244, 2.561, 14.506], [1.937, 1.334, 15.428], [-0.125, 4.996, 15.549], [-2.217, 1.327, 15.545], [-2.303, 3.816, 16.303], [2.074, 3.798, 16.294], [-0.101, 0.029, 16.294], [-0.116, 2.546, 16.872], [-4.463, 2.544, 17.047], [4.283, 2.574, 17.067], [2.045, 1.313, 18.004], [-2.257, 1.317, 18.067], [-0.101, 5.021, 18.07], [2.101, 3.8, 18.871], [-2.326, 3.838, 18.876], [-0.092, 0.017, 18.873], [-4.45, 2.551, 19.72], [4.249, 2.552, 19.723], [-0.099, 2.544, 19.71], [2.074, 1.293, 20.578], [-2.275, 1.291, 20.638], [-0.1, 5.064, 20.639], [2.069, 3.797, 21.441], [-2.274, 3.805, 21.44], [-0.095, 0.047, 21.448], [-4.448, 2.543, 22.308], [4.253, 2.556, 22.31], [-0.11, 2.553, 22.306], [2.083, 1.297, 23.2], [-2.271, 1.297, 23.216], [-0.094, 5.056, 23.217], [2.084, 3.804, 23.984], [-2.266, 3.81, 23.983], [-0.087, 0.047, 24.017], [-4.437, 2.551, 24.874], [4.256, 2.55, 24.876], [-0.092, 2.55, 24.875]]}, "structure_relaxed_in_r2scan": {"lattice_angstrom": [[6.519, 3.764, 0.0], [-6.519, 3.764, 0.0], [-0.097, 2.494, 41.84]], "species": ["Ni", "Ni", "Ni", "Ga", "Ga", "Ga", "Ni", "Ni", "Ni", "Hf", "Hf", "Hf", "Se", "Se", "Se", "Se", "Cd", "Cd", "Cd", "Se", "Se", "Se", "Cd", "Cd", "Cd", "Se", "Se", "Se", "Cd", "Cd", "Cd", "Se", "Se", "Se", "Cd", "Cd", "Cd", "Se", "Se", "Se", "Cd", "Cd", "Cd", "Se", "Se", "Se", "Cd", "Cd", "Cd", "Se", "Se", "Se", "Cd", "Cd", "Se", "Se", "Se", "Hf", "Hf", "Hf", "Ni", "Ni", "Ni", "Ga", "Ga", "Ga", "Ni", "Ni", "Ni", "Hf", "Hf", "Hf", "Ni", "Ni", "Ni", "Ga", "Ga", "Ga", "Ni", "Ni", "Ni", "Hf", "Hf", "Hf", "Ni", "Ni", "Ni", "Ga", "Ga", "Ga", "Ni", "Ni", "Ni", "Hf", "Hf", "Hf"], "cartesian_positions_angstrom": [[4.324, 2.582, -15.766], [-4.292, 2.583, -15.774], [0.015, 2.513, -15.726], [0.018, 5.083, -15.316], [-2.159, 1.32, -15.3], [2.191, 1.318, -15.296], [2.23, 3.793, -14.471], [0.012, 0.093, -14.489], [-2.199, 3.795, -14.471], [-1.799, 6.108, -13.235], [0.017, 2.981, -13.213], [1.836, 6.111, -13.241], [2.676, 3.522, -12.106], [-2.638, 3.521, -12.104], [0.02, 0.612, -12.119], [0.021, 5.078, -11.578], [2.164, 3.778, -9.351], [0.001, -0.005, -9.376], [-2.164, 3.777, -9.348], [2.17, 1.263, -8.473], [-2.17, 1.262, -8.473], [-0.0, 5.027, -8.355], [2.173, 1.255, -5.757], [-2.173, 1.255, -5.757], [0.0, 5.018, -5.757], [-2.173, 3.764, -4.877], [0.0, 0.0, -4.877], [2.173, 3.764, -4.877], [-2.173, 3.764, -2.212], [0.0, 0.0, -2.212], [2.173, 3.764, -2.212], [2.173, 1.255, -1.332], [-2.173, 1.255, -1.332], [0.0, 5.018, -1.332], [2.173, 1.255, 1.332], [-2.173, 1.255, 1.332], [0.0, 5.018, 1.332], [-2.173, 3.764, 2.212], [0.0, 0.0, 2.212], [2.173, 3.764, 2.212], [-2.173, 3.764, 4.877], [0.0, 0.0, 4.877], [2.173, 3.764, 4.877], [2.173, 1.255, 5.757], [-2.173, 1.255, 5.757], [0.0, 5.018, 5.757], [2.065, 1.318, 8.365], [-2.159, 1.177, 8.452], [0.082, 5.045, 8.454], [-2.224, 3.794, 9.151], [0.007, 0.036, 9.461], [2.151, 3.737, 9.463], [0.798, 2.039, 11.313], [-1.536, 3.397, 11.623], [-3.96, 4.799, 13.087], [3.955, 4.924, 13.226], [-0.096, 5.41, 13.219], [-0.207, 2.637, 14.356], [2.058, 6.329, 14.543], [4.253, 2.583, 14.526], [1.907, 1.418, 15.381], [-0.119, 5.046, 15.585], [-2.235, 1.355, 15.578], [-2.29, 3.816, 16.323], [2.073, 3.8, 16.312], [-0.095, 0.037, 16.329], [-0.102, 2.532, 16.86], [-4.445, 2.452, 17.081], [4.285, 2.547, 17.056], [2.04, 1.298, 17.958], [-2.232, 1.299, 18.076], [-0.106, 4.989, 18.08], [2.124, 3.807, 18.859], [-2.384, 3.857, 18.858], [-0.073, 0.01, 18.895], [-4.44, 2.488, 19.725], [4.254, 2.5, 19.725], [-0.083, 2.494, 19.717], [2.071, 1.188, 20.571], [-2.234, 1.171, 20.671], [-0.08, 4.981, 20.673], [2.09, 3.732, 21.441], [-2.265, 3.741, 21.432], [-0.073, -0.034, 21.479], [-4.42, 2.456, 22.293], [4.265, 2.475, 22.292], [-0.093, 2.456, 22.268], [2.093, 1.297, 23.195], [-2.253, 1.3, 23.225], [-0.081, 5.056, 23.23], [2.106, 3.891, 23.971], [-2.264, 3.903, 23.964], [-0.069, 0.138, 24.048], [-4.426, 2.586, 24.897], [4.267, 2.587, 24.897], [-0.082, 2.592, 24.88]]}}], "notes_on_the_results": {"notes": ["in cell 1 the two interfaces together are rich in the semiconductor's anions, as the search could choose among a face's endings and add atoms; a real contact with fewer to draw on could have another barrier", "at electron barriers under 0.16 eV the Fermi level is inside r²SCAN's own conduction band, whose electrons may hold the barrier up", "a negative interface energy may mean that the two crystals gain by reacting, or may come from where a free chemical potential was put in its range. The barrier is that of the arrangements found, and another search could give a different one", "the search could add or remove atoms at the chemical potentials given, as if from a reservoir, and the interface energy includes what that gained; had the two crystals been their only source, with pure elements left over, the same cells would give 1.17 J/m², or less if those elements reacted in turn", "the calculated gap is 0.2 to 0.4 eV narrower than the measured one"]}, "run_times": ["structure search with the learned potential PET-MAD (96 atoms): 521 s on 16 vCPUs (AMD EPYC).", "r²SCAN relaxation in our DFT code (96 atoms): 264 s on 16 vCPUs (AMD EPYC).", "r²SCAN single point in our DFT code (96 atoms): 720 s on 16 vCPUs (AMD EPYC)."]}